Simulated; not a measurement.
{"formula": "K3Ce3PuO8", "space_group": "R-3m", "property": "magnetic ground state among collinear orders", "method": {"name": "r²SCAN+U (U = 1 eV on Ce and 1 eV on Pu)", "program": "dft", "known_error": "Our tests don't give its error for the magnetic order of a compound of Np or Pu, and it can choose the wrong order, or give one to a crystal that really has none."}, "notes": ["The moments are spins alone, and a site's is that within a sphere whose radius is about 0.4 of its atom's shortest bond.", "A label such as O2 counts that element's sites, in the structure's order.", "The values with spin–orbit coupling rest on a further run, with no atom moved and the spins started along c. All the others leave it out. A small change in Ce's spin doesn't show that the coupling matters little.", "The moments on plutonium are the spins alone, without the orbital moment, which opposes the spin and is usually as large or larger. The real moments on plutonium, and their order, may be quite different, or they may vanish.", "In our tests on UO₂, CeO₂ and CeF₃, the gap in r²SCAN+U was about 1 to 3 eV too narrow (against the measured gaps in Chen and Kaltsoyannis, J. Phys. Chem. C 126, 11426, 2022; Lukens et al., Chemical Science, 2023; and Itoh et al., Journal of Luminescence, 2009)."], "caution": "Some of these results are doubtful; see the notes after them.", "structure": {"cell": {"a": 7.259, "c": 18.745}, "sites": [["K", "9d", 0.5, 0, 0.5], ["Ce", "9e", 0.5, 0, 0], ["Pu", "3a", 0, 0, 0], ["O", "6c", 0, 0, 0.2701], ["O", "18h", 0.1567, 0.8433, 0.0589]], "relaxed_in": "r²SCAN+U (U = 1 eV on Ce and 1 eV on Pu)", "starting_structure": "a calculated one from the Alexandria database"}, "values": {"magnetic_order": "antiferromagnetic", "kind_of_order_is_decided_in_this_method": true, "net_moment_μB_per_formula_unit": 0.0, "site_moments_μB": {"Ce": [0.93, -0.93, 0.91, -0.91], "Pu": [3.62, -3.62], "O2": [0.03, -0.03]}, "with_spin_orbit": {"sizes_of_spin_moments_μB": {"Ce": 0.92, "Pu": 3.43}}, "without_it_on_the_same_k_points": {"sizes_of_spin_moments_μB": {"Ce": 0.92, "Pu": 3.61}}, "list_of_orders": [{"order": "parallel spins", "energy_meV_per_magnetic_atom": 0}, {"order": "the ground state's order (spins opposed in none of the Pu–Pu pairs at 7.27 Å, none of the Ce–Ce pairs at 3.63 Å, all at 6.59 Å and none of the Ce–Pu pairs at 3.63 Å)", "energy_meV_per_magnetic_atom": 0.1}, {"order": "spins opposed in none of the Pu–Pu pairs at 7.27 Å, 2/3 of the Ce–Ce pairs at 3.63 Å, 2/3 at 6.59 Å and 1/3 of the Ce–Pu pairs at 3.63 Å", "energy_meV_per_magnetic_atom": 1.1}, {"order": "Ce opposed to Pu (spins opposed in none of the Pu–Pu pairs at 7.27 Å, none of the Ce–Ce pairs at 3.63 Å, none at 6.59 Å and all of the Ce–Pu pairs at 3.63 Å)", "energy_meV_per_magnetic_atom": 4.0}]}, "ground_state": {"method": "r²SCAN+U", "program": "dft", "energy_above_hull_meV_per_atom": 40}, "notes_on_the_results": {"notes": ["By their coarse meshes of k-points, the list's energies can be several meV off.", "Pu spins are parallel out to 7.26 Å, and opposed in all of the Pu–Pu pairs at 7.52 Å and in all at 10.45 Å. Ce spins are parallel out to 6.29 Å, and opposed in all of the Ce–Ce pairs at 6.59 Å and in none at 7.26 Å. The spins form alternating (001) layers, 6.2 Å apart.", "This is the lowest state found from eight collinear starts. The list's distances and energies, per Ce or Pu atom, are from rougher runs with fewer k-points, on the structure relaxed from parallel spins. With the two compared states relaxed and with the full k-points, this state lies 6.1 meV per Ce or Pu atom below parallel spins. The list leaves out further states, from +1.1 up.", "An order of the f orbitals shifts atoms by up to 0.01 Å, which is averaged out in the structure that is given.", "The electrons with a U may settle in several states, and this is the lowest that a search found in this cell. The orbitals with a U have less symmetry than the starting structure, and the atoms were free to follow. The moment on Ce is the spin alone, without the orbital moment, which opposes the spin and is usually larger. A run that starts from free atoms' orbitals, with high parallel spins, ends instead in a metal. That lies 4 meV per atom above the lowest state that a search of the orbitals finds, with both on a starting guess that a learned potential had relaxed and DFT hadn't."]}}